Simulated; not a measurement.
{"formula": "Nb12Sn3As", "space_group": "Pmmm", "property": "electric field gradients and quadrupole couplings", "method": {"name": "r²SCAN", "program": "dft", "known_error": "In our tests on 74 crystals, 83 quadrupole couplings of various elements lay typically 10% from the measured ones, and within 25% four times in five, though small ones can be far off."}, "notes": ["The gradients are for atoms at rest. Vzz is the tensor's principal value of largest size. A coupling is the size of eQVzz/h, for the isotope's tabulated quadrupole moment Q (Stone, IAEA, INDC(NDS)-0833, 2021). A site's number counts its element's sites in the structure's order.", "Spin–orbit coupling is left out, which can move the gradients at and beside Sn. In our tests it moved some heavy elements' by next to nothing, and Bi's in Bi₂Se₃ by over half."], "caution": "Some of these results are doubtful; see the notes after them.", "values": {"sites": {"Nb1": {"Vzz_1e21_V_per_m2": 7.37, "asymmetry": 0.31, "isotope": "93Nb", "quadrupole_coupling_size_MHz": 57.0, "highest_NQR_line_MHz": 9.43}, "Nb2": {"Vzz_1e21_V_per_m2": -4.95, "asymmetry": 0.95, "isotope": "93Nb", "quadrupole_coupling_size_MHz": 38.3, "highest_NQR_line_MHz": 5.89}, "Nb3": {"Vzz_1e21_V_per_m2": 3.52, "asymmetry": 0.08, "isotope": "93Nb", "quadrupole_coupling_size_MHz": 27.2, "highest_NQR_line_MHz": 4.54}, "Nb4": {"Vzz_1e21_V_per_m2": 4.38, "asymmetry": 0.85, "isotope": "93Nb", "quadrupole_coupling_size_MHz": 33.9, "highest_NQR_line_MHz": 5.3}, "Nb5": {"Vzz_1e21_V_per_m2": 5.75, "asymmetry": 0.58, "isotope": "93Nb", "quadrupole_coupling_size_MHz": 44.5, "highest_NQR_line_MHz": 7.21}, "Sn1": {"Vzz_1e21_V_per_m2": 3.63, "asymmetry": 0.46}, "Sn2": {"Vzz_1e21_V_per_m2": 0.43, "asymmetry": 0.14}, "As": {"Vzz_1e21_V_per_m2": -1.94, "asymmetry": 0.04, "Vzz_axis": "along c", "isotope": "75As", "quadrupole_coupling_size_MHz": 14.6, "highest_NQR_line_MHz": 7.31}}}, "structure": {"cell": {"a": 5.262, "b": 5.244, "c": 10.556}, "sites": [["Nb", "2m", 0, 0.2474, 0], ["Nb", "2n", 0, 0.2556, 0.5], ["Nb", "2s", 0.5, 0, 0.1264], ["Nb", "2s", 0.5, 0, 0.3787], ["Nb", "4x", 0.2566, 0.5, 0.2579], ["Sn", "1f", 0.5, 0.5, 0], ["Sn", "2q", 0, 0, 0.2502], ["As", "1h", 0.5, 0.5, 0.5]], "relaxed_in": "r²SCAN", "starting_structure": "a guess, made by putting other elements into a known structure and scaling its cell"}, "ground_state": {"method": "r²SCAN", "program": "dft", "energy_above_hull_meV_per_atom": 26, "magnetic_order": "none"}, "notes_on_the_results": {"notes": ["By Löwdin's projections, As's p orbital along the axis of Vzz holds 1.21 electrons, and the two across it 1.20 each on average. These counts move charge from anions to cations, so they compare only between sites with like neighbours, and to about 0.03 electron. In our tests an imbalance of under 0.2 electron followed the gradient poorly.", "At Nb1, Nb2, Nb3, Nb4, Nb5, Sn1 and Sn2, a coarser mesh of k-points may change the gradient by up to a quarter, or by 0.04 × 10²¹ V/m² where it is small.", "Where the asymmetry is near 1, Vzz's sign and axis say little."]}, "run_times": {"this_property": ["r²SCAN single point with electric field gradients, 2 runs (16 atoms): 25 s (294 k-points) and 47 s (648 k-points) on 16 vCPUs (Intel Xeon).", "r²SCAN single point (16 atoms, 294 k-points): 26 s on 16 vCPUs (Intel Xeon).", "Together these used 26 vCPU-minutes."]}}